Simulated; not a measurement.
{"formula": "CaCoRuC2", "space_group": "I-4m2", "property": "plasma frequency and Fermi velocity", "method": {"name": "r²SCAN", "program": "The DFT code and BoltzTraP2 26.3.1", "known_error": "In our tests on 28 metals, its plasma frequencies missed the measured ones by 13% in the median and were mostly too high, most of all in the magnets Fe and FeSn, at 1.7 and 2.6 times the measured."}, "notes": ["BoltzTraP2 interpolated the bands from 278 irreducible k-points. The sums over the Fermi surface are at 300 K, without spin–orbit coupling. The plasma frequency is Drude's, unscreened. All electrons are taken to have one mean free path λ, which isn't calculated. Correlations that make electrons heavier are left out.", "The remaining notes are on the crystal's structure and ground state.", "r²SCAN puts the magnetic metals Cr, Fe and Co too low in energy beside many of their compounds, so one that has been made can seem unstable, most of all where that element is among its competing phases."], "structure": {"cell": {"a": 3.55, "c": 10.176}, "sites": [["Ca", "2a", 0, 0, 0], ["Co", "2c", 0, 0.5, 0.25], ["Ru", "2d", 0, 0.5, 0.75], ["C", "4e", 0, 0, 0.3389]], "relaxed_in": "r²SCAN", "starting_structure": "a guess, made by putting other elements into a structure that a learned potential had relaxed, and scaling its cell"}, "values": {"plasma_frequency_eV": 3.87, "rms_fermi_velocity_1e5_m_per_s": 4.65, "resistivity_times_mean_free_path_1e-16_ohm_m2": 16.2, "lowest_plasma_frequency_eV": 3.28, "highest_plasma_frequency_eV": 4.14, "resistivity_times_mean_free_path_along_best_axis_1e-16_ohm_m2": 14.3, "resistivity_times_mean_free_path_along_worst_axis_1e-16_ohm_m2": 22.4}, "ground_state": {"method": "r²SCAN", "program": "dft", "energy_above_hull_meV_per_atom": 173, "magnetic_order": "none"}, "notes_on_the_results": {"notes": ["The plasma frequency is 4.14 eV in the ab plane and 3.28 along c, with a root mean square of 3.87. On their own k-mesh, these sums have 0.34 states per eV and atom at the Fermi level.", "The resistivity times λ is 14.3 × 10⁻¹⁶ Ω m² in the ab plane and 22.4 along c, with a harmonic mean of 16.2."]}, "run_times": {"this_property": ["r²SCAN single point with band energies, 3 runs (5 atoms, 800 k-points): from 12 s (bands at 108 k-points) to 21 s (bands at 320 k-points) on 4 vCPUs (AMD EPYC), summing to 53 s.", "BoltzTraP2, band interpolation and Boltzmann transport, 2 runs (5 atoms, 6 bands): 4 s (108 irreducible k-points) and 4 s (278 irreducible k-points) on 4 vCPUs (AMD EPYC).", "Together these used 4.1 vCPU-minutes."]}}